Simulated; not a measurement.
{"formula": "Pd2MnSi", "space_group": "Cmcm", "property": "optical response and colour of a metal", "method": {"name": "r²SCAN", "program": "dft", "known_error": "In our tests on 21 metals, its reflectance near 633 nm missed the measured one by 4 percentage points in the median, but by 19 to 28 in copper, TiN and AuAl₂, and in an earlier test by 38 in VN."}, "notes": ["The spectrum is that of independent particles, without local fields or spin–orbit coupling. The free electrons' damping isn't calculated, but taken as 0.1 eV. The transitions between bands are smeared by 0.1 eV, and their lifetimes, which would smooth peaks and dips, are left out.", "A reflectance is a flat surface's at normal incidence, and the colour is that of its mirror reflection in daylight. They and ε are means over polarisations. The film is free-standing and has that mean ε, and the sunlight is AM1.5G. The sphere is far smaller than the wavelength, and a value for a range is a mean over photon energy.", "These are the figures of the magnetic order that is given, and can change much with that order. The plasma energy and colour can be far off if the moments are false.", "The lowest plasmon is taken as the first energy at which ε₁ rises through zero with an ε₂ under 2, or under 5 if that zero is sharp. The strongest peak of energy loss can lie far higher. Over 8 eV ε₁ often grazes zero, so the plasmon can be many eV wide, and another zero could have counted. Its energy hasn't been tested against measurement.", "The remaining notes are on the crystal's structure and ground state.", "r²SCAN can give a metal moments that are too large, or that the real one lacks, and can choose the wrong order."], "structure": {"cell": {"a": 3.277, "b": 10.059, "c": 7.106}, "sites": [["Pd", "8f", 0, 0.1355, 0.0469], ["Mn", "4c", 0, 0.4639, 0.25], ["Si", "4c", 0, 0.7446, 0.25]], "relaxed_in": "r²SCAN", "starting_structure": "a calculated one from the Alexandria database"}, "values": {"unscreened_plasma_energy_of_free_electrons_eV": 4.66, "least_unscreened_plasma_energy_over_polarisations_eV": 3.91, "polarisation_of_plasmon_and_onset": "along a", "lowest_plasmon_eV": 16.58, "interband_onset_eV": null, "reflectance_percent": {"450 nm": 48, "550 nm": 51, "633 nm": 53, "650 nm": 53}, "permittivity_at_633_nm": {"ε1": 0.14, "ε2": 18}, "interband_ε2": {"0.5 eV": 27, "0.75 eV": 29, "1 eV": 25, "1.25 eV": 24, "1.5 eV": 20, "2 eV": 18, "3 eV": 11, "5 eV": 8.2}, "colour_CIELAB": {"L*": 76, "a*": 0, "b*": 3, "C*": 3}, "sunlight_absorbed_by_an_opaque_piece_percent": 44, "daylight_through_a_10_nm_film_percent": 27, "width_of_hyperbolic_range_eV": 0.0, "absorption_of_a_small_sphere_in_water_um2_per_um3": {"400 to 700 nm": 18, "700 to 1350 nm": 6.1}, "mean_interband_ε2_from_800_to_2500_nm": 25}, "ground_state": {"method": "r²SCAN", "program": "dft", "energy_above_hull_meV_per_atom": 19, "magnetic_order": "ferromagnetic"}, "notes_on_the_results": {"notes": ["The free electrons' plasma energy is 4.66 eV (5.7 along a, 3.9 along b and 4.2 along c). The plasmon is given for light polarised along a, where the crystal conducts best. That polarisation's ε₁ first rises through zero at 2.25 eV, but with an ε₂ of 12 that is too damped to count as a plasmon. The lowest zero that is sharp, or has little loss, is the plasmon at 16.58 eV.", "For light polarised along a, the ε₂ of the transitions between bands is already over 1 at 0.3 eV, the lowest energy that is looked at, so no onset is given. A clear window, in which it stays under 1 just above the plasmon, is looked for only where the plasmon lies under 5 eV.", "At 633 nm, by axis, ε is −1.8 + 13i along a, −3.0 + 18i along b and 5.2 + 23i along c. Depending on the polarisation, it reflects 49% along a, 56% along b and 53% along c, a contrast of 6 points by the unrounded values.", "The absorption of a small sphere of it in water has no strong, clear peak between 0.5 and 5 eV, but rises to 54 μm² per μm³ by 5 eV. The sphere's plasmon needs ε₁ near −3.5 and a small ε₂.", "From 0.71 eV to 3.44 eV, ε₁ is negative for one polarisation and positive for another, and that is the widest of several such stretches. But to count as hyperbolic it has to be larger in size than ε₂ in both, and no such range is 0.05 eV wide. Within that stretch it comes nearest at 1.55 eV, where ε is −5.2 + 16i along a, −1.1 + 25i along b and 6.8 + 20i along c."]}, "run_times": {"this_property": ["r²SCAN single point with independent-particle optics (8 atoms, 800 k-points, 400-point k-mesh for the optics, 128 bands, k·p interpolation between the k-points, spin-polarised): 57 s on 16 vCPUs (AMD EPYC)."]}}